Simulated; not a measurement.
{"formula": "Zr3N4", "space_group": "Pnma", "property": "refractive index and optical absorption", "method": {"name": "r²SCAN by independent particles, moved to HSE06's gap, without excitons, local fields, phonons or spin–orbit coupling", "program": "dft", "known_error": "In our tests on 54 crystals with direct gaps over 1.2 eV, it missed the refractive index measured below the gap by 3% on average, while Abbe numbers were about a quarter too high, and absorption near the edge was often only half the measured."}, "notes": ["The onsets share the error of HSE06's gap. In our tests on 150 semiconductors to which it gave 1 to 4 eV, HSE06 missed the measured gap by 0.3 eV on average, and was up to about 1 eV too narrow in ionic ones.", "The remaining notes are on the crystal's structure and ground state.", "The gap in r²SCAN is typically 20 to 30% too narrow, by our tests."], "caution": "Some of these results are doubtful; see the notes after them.", "values": {"refractive_index_at_long_wavelengths": 2.97, "electronic_permittivity": 8.82, "refractive_index_at_589_nm": 3.31, "refractive_index_at_589_nm_by_polarisation": {"along a": 3.18, "along b": 3.3, "along c": 3.44}, "birefringence_at_long_wavelengths": 0.148, "birefringence_at_589_nm": 0.265, "abbe_number": null, "onset_of_direct_absorption_at_1_per_μm_eV": 2.18, "onset_above_band_gap_eV": 0.2, "onset_of_direct_absorption_at_10_per_μm_eV": 3.13, "direct_absorption_at_589_nm_per_μm": 0.38, "efficiency_of_an_ideal_solar_cell_0.5_μm_thick_by_direct_absorption_percent": 17.5}, "measured": ["Measured on Zr3N4 (phase not stated): refractive index 3.2."], "structure": {"cell": {"a": 9.798, "b": 3.282, "c": 10.818}, "sites": [["Zr", "4c", 0.0691, 0.25, 0.1249], ["Zr", "4c", 0.1069, 0.25, 0.5936], ["Zr", "4c", 0.2308, 0.25, 0.8529], ["N", "4c", 0.0059, 0.25, 0.7745], ["N", "4c", 0.2625, 0.25, 0.2151], ["N", "4c", 0.3568, 0.25, 0.4818], ["N", "4c", 0.397, 0.25, 0.9723]], "relaxed_in": "r²SCAN", "starting_structure": "a calculated one from the Materials Project"}, "ground_state": {"method": "r²SCAN", "program": "dft", "energy_above_hull_meV_per_atom": 0, "magnetic_order": "none"}, "notes_on_the_results": {"notes": ["Every transition is moved up by 0.52 eV, which makes the least direct gap 1.98 eV, as in HSE06. That is also its band gap.", "The transition across r²SCAN's least direct gap, at Γ, is forbidden or nearly so: its Kane energy 2|p|²/m is under 0.01 eV. The first transition at that point whose mean Kane energy is 1 eV or more lies 0.83 eV higher.", "Some polarisation reaches 1 per μm at 2.12 eV, and at 2.35 eV all of them do, a spread of 0.23 eV. By axis, it is first reached at 2.12 eV along a, 2.35 eV along b and 2.18 eV along c.", "Up to 9 eV, the mean ε₂, smoothed, has peaks of 9.8 at 4.1 eV and 11 at 8.1 eV.", "Light of 589 nm lies above the direct gap, so the index there is the real part of a complex one, which we haven't tested and which can change fast with the wavelength. The mean index rises by 0.1961 from 656 to 486 nm, for an Abbe number of 11.8, which doesn't count, since the crystal absorbs at or near those wavelengths.", "Sunlight (AM1.5G) offers 15.0 mA/cm² above the band gap of 1.98 eV, of which a film 500 nm thick on a mirror, with no reflection at its front, absorbs 11.3. With only the radiative loss of a perfect absorber with that gap, a film's efficiency would be 17.5%."]}, "run_times": {"this_property": ["HSE06 single point with band energies (28 atoms, 48 k-points, bands at 1 k-point): 3.1 min on 16 vCPUs (Intel Xeon).", "r²SCAN single point with independent-particle optics, 2 runs (28 atoms, 60 k-points): 31 s (1 k-point for the optics, 96 empty bands) and 12 min (138 empty bands) on 4 vCPUs (AMD EPYC).", "Together these used 1.7 vCPU-hours."]}}